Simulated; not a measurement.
{"material": "amorphous SiO₂/largely crystalline HfO₂ with an oxide layer of 75% Sn and 25% La", "family": "dipole layers between amorphous silica and largely crystalline hafnia", "design": {"dopant": "Sn", "codopant": "La", "share": 25}, "added_cations_1e14_per_cm2": {"La": 1.81, "Sn": 5.44}, "method": "Learned potentials made this structure. NEP89 quenched the two films, and PET-MAD relaxed them, and then, with every mass set to 25 u, melted the middle of the stack at 5000 K, held it at 3200 K for 4.5 ps, cooled it to 1400 K in 9 ps and then to 100 K, and relaxed it. r²SCAN at 500 eV (PAW, Γ point, dipole correction) then relaxed it for up to 12 steps, towards 0.12 eV/Å. Atoms tagged 0 stayed where the potentials put them, and those tagged 2 moved as one body. The undoped stacks' and crystalline oxides' values were calculated beforehand in the DFT code, with the same PAW files. A threshold shift is the vacuum step of a blank, which is the same stack with a layer of HfO₂, less this stack's.", "check_against_measurements": "This method missed its check: for six elements, differences between mean shifts were 0.32 V off, where 0.25 was allowed and predicting no change gives 0.44. That supports a large change's direction, and not its size. The other quantities are unchecked. No measured shift was compared for Sn.", "limits": "There is no silicon channel, gate metal or fixed charge, and the layer was put at the interface by hand. The potentials have no explicit long-range electrostatics. PET-MAD's energies favour large dipoles more than r²SCAN's do, so it probably exaggerates differences between layers. The slab's free faces can set its gap. The melt's height is fixed by an assumed volume for each oxide, which the added thickness mostly repeats.", "note": "This is one small glass. Its step scatters from glass to glass by 0.6 to 1.2 V, depending on the layer, so only the mean of many is a prediction. A state's shares are as the DFT code divides it among the atoms, and another division would give other shares.", "zero_of_the_shifts": "The blank only adds HfO₂ to HfO₂, which should shift nothing, yet its vacuum step lies 0.26 ± 0.05 V from that of the stack with no layer, for an unknown cause. So the zero of these shifts is unsure by about that much, and those from the blank were mostly more negative than the measured ones. This layer's mean shift is negative from the blank and positive from the stack with no layer, so the calculation doesn't show which way it moves a threshold.", "threshold_shift_of_all_cells_V": {"mean": -0.218, "standard_error": 0.074, "cells": 124, "mean_from_the_stack_with_no_layer": 0.048}, "r2SCAN": {"vacuum_step_hafnia_less_silica_eV": -0.793, "slab_gap_eV": 3.058, "highest_filled_state_shares": {"Si": 0.0, "O": 0.96, "Hf": 0.03, "Sn": 0.01, "La": 0.0}, "lowest_empty_state_shares": {"Si": 0.03, "O": 0.61, "Hf": 0.04, "Sn": 0.3, "La": 0.02}, "threshold_shift_V": -0.733, "largest_force_left_eV_per_angstrom": 0.277, "dopants": {"La": {"effective_coordination_number": 5.18, "oxygen_bond_angstrom": 2.447, "share_of_its_oxygens_on_Si": 0.42, "share_of_its_oxygens_on_Hf": 0.67}, "Sn": {"effective_coordination_number": 5.16, "oxygen_bond_angstrom": 2.042, "share_of_its_oxygens_on_Si": 0.29, "share_of_its_oxygens_on_Hf": 0.58}}, "Si_O_Si_bridges": 44, "oxygens_on_one_Si": 8, "O_O_bonds": 0}, "structure_from_the_learned_potentials": {"cell_angstrom": [10.5, 10.5, 29.0], "elements": "Si Si O O Si O Si O Si Si O O O O O O Si O O Si O O Si O O O O O Si O O O O Si O O Si Si O O Si O Si Si O O Si Si O O O O O O Si O O O O O O O Si O O Si O Si Si O O Si O O O Hf Hf O Hf Hf O Hf Hf O O O O O O Hf O O O O O O O O O Hf Hf O O O Hf Hf O O O Hf O O O O Hf O Hf O O Hf Hf O Hf Hf Hf Hf O O O O O Hf O Hf O O O O O Hf O O O Hf O O O O Sn Sn Sn O La O O O O O O Sn O Sn La O Sn O O", "tags": "10101111000111100010000110110000000110011110001110101001110001100001000111221222111212212211122122212112111212222121112212112121112222112121112211111111111111111111111", "positions_angstrom": [[9.266, 3.067, 11.746], [3.743, 7.962, 6.067], [9.834, 6.717, 13.083], [6.683, 7.696, 7.962], [9.038, 6.118, 11.821], [1.16, 7.822, 9.396], [8.044, 9.772, 11.066], [2.739, 5.653, 9.145], [7.82, 4.75, 7.12], [2.595, 2.684, 7.396], [5.491, 1.182, 6.233], [2.557, 2.067, 11.836], [7.668, 2.774, 11.767], [9.814, 2.447, 13.198], [6.651, 10.112, 10.226], [7.615, 5.301, 8.638], [2.109, 6.927, 8.376], [10.08, 1.79, 8.233], [6.038, 6.889, 10.325], [6.416, 6.373, 8.846], [4.412, 10.348, 8.195], [3.906, 3.559, 7.716], [4.159, 0.345, 6.659], [7.652, 8.461, 11.877], [5.312, 7.793, 12.783], [9.396, 4.462, 6.957], [4.512, 2.386, 16.253], [4.576, 1.212, 10.553], [6.806, 7.455, 6.35], [1.114, 6.364, 7.244], [6.284, 1.548, 8.73], [2.072, 2.208, 8.833], [2.573, 7.153, 5.215], [4.028, 4.717, 8.837], [5.128, 5.672, 8.184], [10.231, 2.434, 10.606], [10.033, 8.087, 9.51], [6.64, 1.864, 7.164], [7.368, 5.939, 6.095], [4.754, 2.977, 12.659], [2.005, 0.463, 11.743], [9.586, 4.62, 11.666], [10.062, 6.538, 14.671], [9.496, 8.738, 6.422], [3.752, 9.564, 5.767], [1.523, 3.654, 6.723], [9.833, 0.778, 13.252], [0.644, 1.689, 9.481], [4.199, 3.87, 10.252], [0.493, 5.216, 5.027], [7.454, 6.027, 12.224], [6.892, 3.44, 6.887], [6.928, 3.045, 14.963], [9.544, 8.254, 7.983], [1.056, 6.641, 5.652], [9.417, 6.878, 10.422], [9.36, 9.442, 10.155], [1.244, 0.385, 10.29], [3.296, 7.754, 7.631], [2.926, 1.389, 6.506], [8.011, 1.134, 6.767], [3.131, 9.881, 12.077], [4.034, 2.58, 11.24], [10.473, 7.84, 5.47], [5.292, 7.533, 5.734], [9.605, 1.288, 6.739], [10.063, 10.273, 6.357], [5.434, 0.417, 9.436], [0.107, 3.94, 6.019], [7.954, 8.522, 5.88], [10.096, 2.412, 5.63], [6.503, 7.312, 11.842], [5.09, 4.032, 18.462], [7.452, 3.847, 17.565], [1.96, 4.015, 22.156], [8.68, 0.514, 23.538], [5.677, 4.071, 16.453], [4.679, 7.52, 21.962], [3.433, 0.516, 23.547], [6.094, 2.266, 22.437], [5.904, 0.297, 18.089], [1.868, 9.143, 18.592], [1.982, 2.028, 18.412], [9.931, 4.019, 21.952], [3.439, 2.109, 19.867], [9.93, 0.517, 21.956], [4.729, 2.27, 23.914], [6.005, 9.269, 20.287], [4.679, 0.52, 21.96], [0.847, 5.766, 22.438], [3.376, 7.942, 14.595], [8.696, 9.582, 19.669], [3.314, 0.379, 17.963], [9.928, 7.518, 21.953], [1.96, 7.518, 22.157], [3.545, 0.519, 14.728], [9.978, 2.269, 23.912], [7.538, 9.267, 23.961], [7.537, 5.762, 23.966], [4.774, 7.218, 16.227], [6.094, 9.266, 22.44], [5.327, 9.157, 15.587], [6.009, 2.184, 20.351], [2.287, 2.267, 23.973], [9.841, 7.608, 19.829], [9.618, 0.87, 19.705], [3.032, 7.731, 17.258], [2.288, 9.267, 23.972], [0.47, 5.92, 20.353], [3.432, 7.517, 23.549], [7.209, 0.516, 22.146], [4.679, 4.024, 21.962], [1.959, 0.517, 22.159], [3.486, 9.185, 19.865], [0.846, 2.266, 22.441], [7.921, 9.177, 16.637], [8.345, 5.748, 17.446], [5.853, 5.633, 20.344], [9.978, 9.263, 23.912], [8.683, 7.513, 23.539], [10.31, 4.163, 19.668], [7.536, 2.264, 23.961], [4.666, 0.493, 19.794], [4.655, 7.461, 19.888], [0.846, 9.266, 22.441], [3.738, 4.256, 19.924], [7.21, 4.016, 22.147], [10.18, 8.107, 15.199], [8.65, 2.618, 19.751], [4.22, 5.228, 15.75], [7.206, 7.514, 22.154], [3.432, 4.016, 23.548], [9.978, 5.764, 23.909], [8.682, 4.014, 23.537], [8.502, 5.208, 19.603], [0.356, 7.82, 18.118], [4.729, 5.767, 23.924], [0.74, 9.011, 20.35], [2.286, 5.767, 23.968], [6.963, 3.853, 19.615], [5.485, 7.874, 18.074], [1.256, 9.664, 16.489], [4.731, 9.269, 23.918], [6.092, 5.764, 22.445], [0.842, 0.337, 12.898], [0.633, 2.302, 20.244], [6.007, 0.264, 13.271], [0.876, 0.396, 18.752], [4.65, 0.358, 16.442], [7.114, 9.119, 18.446], [1.736, 7.842, 15.692], [9.998, 4.41, 17.684], [2.789, 2.796, 14.76], [1.431, 2.424, 16.456], [9.491, 0.538, 14.803], [8.69, 0.299, 12.191], [8.176, 7.373, 18.6], [9.024, 5.627, 15.49], [1.966, 3.988, 18.941], [9.735, 9.803, 16.409], [1.096, 6.052, 15.008], [6.48, 2.151, 13.247], [9.344, 2.828, 16.122], [9.273, 0.99, 17.561], [4.431, 9.462, 13.594], [6.51, 6.028, 16.532], [3.242, 6.155, 19.85]]}, "structure_after_r2SCAN": {"cell_angstrom": [10.5, 10.5, 29.0], "elements": "Si Si O O Si O Si O Si Si O O O O O O Si O O Si O O Si O O O O O Si O O O O Si O O Si Si O O Si O Si Si O O Si Si O O O O O O Si O O O O O O O Si O O Si O Si Si O O Si O O O Hf Hf O Hf Hf O Hf Hf O O O O O O Hf O O O O O O O O O Hf Hf O O O Hf Hf O O O Hf O O O O Hf O Hf O O Hf Hf O Hf Hf Hf Hf O O O O O Hf O Hf O O O O O Hf O O O Hf O O O O Sn Sn Sn O La O O O O O O Sn O Sn La O Sn O O", "tags": "10101111000111100010000110110000000110011110001110101001110001100001000111221222111212212211122122212112111212222121112212112121112222112121112211111111111111111111111", "positions_angstrom": [[9.216, 2.928, 11.615], [3.743, 7.962, 6.067], [10.174, 6.455, 12.752], [6.683, 7.696, 7.962], [9.149, 5.961, 11.612], [1.183, 7.824, 9.393], [8.019, 9.699, 11.01], [2.738, 5.65, 9.138], [7.82, 4.75, 7.12], [2.595, 2.684, 7.396], [5.491, 1.182, 6.233], [2.539, 1.962, 11.661], [7.617, 2.693, 11.656], [9.792, 2.373, 13.088], [6.678, 9.997, 10.085], [7.615, 5.301, 8.638], [2.109, 6.927, 8.376], [10.08, 1.79, 8.233], [6.069, 6.816, 10.35], [6.416, 6.373, 8.846], [4.412, 10.348, 8.195], [3.906, 3.559, 7.716], [4.159, 0.345, 6.659], [7.7, 8.372, 11.824], [5.449, 7.561, 12.872], [9.396, 4.462, 6.957], [4.26, 2.438, 16.251], [4.642, 1.174, 10.53], [6.806, 7.455, 6.35], [1.114, 6.364, 7.244], [6.284, 1.548, 8.73], [2.072, 2.208, 8.833], [2.573, 7.153, 5.215], [4.028, 4.717, 8.837], [5.128, 5.672, 8.184], [10.242, 2.169, 10.617], [10.06, 8.074, 9.486], [6.64, 1.864, 7.164], [7.368, 5.939, 6.095], [4.737, 2.916, 12.571], [2.054, 0.339, 11.551], [9.574, 4.446, 11.311], [10.305, 6.221, 14.337], [9.496, 8.738, 6.422], [3.752, 9.564, 5.767], [1.523, 3.654, 6.723], [9.89, 0.697, 13.038], [0.672, 1.586, 9.431], [4.184, 3.853, 10.231], [0.493, 5.216, 5.027], [7.619, 5.927, 12.178], [6.892, 3.44, 6.887], [6.757, 2.589, 14.81], [9.544, 8.254, 7.983], [1.056, 6.641, 5.652], [9.41, 6.805, 10.256], [9.386, 9.397, 10.159], [1.326, 0.232, 10.079], [3.296, 7.754, 7.631], [2.926, 1.389, 6.506], [8.011, 1.134, 6.767], [3.162, 9.73, 11.852], [4.011, 2.525, 11.157], [10.473, 7.84, 5.47], [5.292, 7.533, 5.734], [9.605, 1.288, 6.739], [10.063, 10.273, 6.357], [5.464, 0.371, 9.399], [0.107, 3.94, 6.019], [7.954, 8.522, 5.88], [10.096, 2.412, 5.63], [6.615, 7.176, 11.852], [5.314, 4.005, 18.161], [7.607, 3.724, 17.174], [2.251, 3.92, 21.678], [8.971, 0.418, 23.059], [5.762, 3.915, 16.178], [4.97, 7.424, 21.484], [3.724, 0.421, 23.069], [6.385, 2.17, 21.959], [6.157, 0.262, 17.623], [2.179, 9.08, 18.21], [2.282, 1.922, 17.855], [10.222, 3.923, 21.473], [3.679, 1.984, 19.408], [10.221, 0.422, 21.477], [5.02, 2.174, 23.435], [6.291, 9.176, 19.804], [4.97, 0.424, 21.481], [1.138, 5.671, 21.959], [3.382, 7.815, 14.369], [8.988, 9.439, 19.21], [3.546, 0.193, 17.546], [10.219, 7.422, 21.474], [2.25, 7.423, 21.679], [3.882, 0.591, 14.334], [10.268, 2.173, 23.433], [7.828, 9.172, 23.483], [7.828, 5.666, 23.488], [5.006, 7.158, 15.798], [6.385, 9.171, 21.961], [5.414, 9.109, 15.276], [6.289, 2.075, 19.885], [2.578, 2.171, 23.494], [10.124, 7.451, 19.344], [9.899, 0.764, 19.279], [3.343, 7.524, 16.998], [2.579, 9.171, 23.494], [0.752, 5.798, 19.874], [3.723, 7.421, 23.071], [7.5, 0.42, 21.668], [4.97, 3.928, 21.484], [2.25, 0.421, 21.681], [3.777, 9.083, 19.466], [1.137, 2.17, 21.963], [8.105, 9.1, 16.162], [8.515, 5.597, 16.974], [6.212, 5.634, 19.894], [10.269, 9.167, 23.434], [8.974, 7.417, 23.06], [10.57, 4.051, 19.183], [7.827, 2.168, 23.482], [4.94, 0.406, 19.347], [4.913, 7.326, 19.425], [1.136, 9.17, 21.962], [3.878, 4.114, 19.538], [7.5, 3.921, 21.669], [10.371, 7.738, 14.977], [8.932, 2.534, 19.29], [4.3, 5.082, 15.377], [7.497, 7.419, 21.675], [3.723, 3.92, 23.07], [10.269, 5.668, 23.43], [8.973, 3.918, 23.058], [8.767, 5.143, 19.149], [0.735, 7.633, 17.643], [5.02, 5.672, 23.445], [1.0, 8.89, 19.87], [2.577, 5.671, 23.49], [7.221, 3.79, 19.239], [5.796, 7.749, 17.625], [1.478, 9.492, 16.074], [5.022, 9.173, 23.44], [6.383, 5.668, 21.966], [0.85, 0.201, 12.639], [0.916, 2.215, 19.769], [6.074, -0.02, 12.77], [1.156, 0.321, 18.301], [4.849, 0.418, 16.046], [7.376, 9.028, 17.996], [1.854, 7.515, 15.619], [10.182, 4.34, 17.22], [2.779, 3.379, 14.581], [1.41, 2.385, 16.033], [9.612, 0.361, 14.564], [8.646, 0.281, 12.079], [8.528, 7.284, 18.022], [9.17, 5.315, 15.009], [2.211, 3.885, 18.417], [9.973, 9.601, 16.078], [1.319, 5.686, 14.752], [6.39, 1.869, 13.0], [9.44, 2.61, 15.803], [9.476, 0.785, 17.212], [4.452, 9.338, 13.371], [6.647, 5.839, 16.052], [3.497, 6.024, 19.53]]}, "run_times": ["melt and quench of 2 cells with the learned potential PET-MAD, 64 runs (167 atoms): 2,199 to 6,487 s each on 4 vCPUs (AMD EPYC, Intel Xeon).", "r²SCAN relaxation, 127 runs (167 atoms): 126 to 1,233 s each on 16 vCPUs (AMD EPYC, Intel Xeon).", "HSE06 single point, 4 runs (167 atoms): 661 to 1,401 s each on 16 vCPUs (AMD EPYC, Intel Xeon)."]}